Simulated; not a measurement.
{"material": "amorphous Si₆₇Ge₁₈Na₁₅ oxide", "family": "silicate glasses and oxynitrides", "design": {"base": "Si", "second": "Ge", "second_percent": 18, "third": "Na", "third_percent": 15, "fourth": null, "fourth_percent": 0, "nitrogen": 0}, "nominal_atomic_percent": {"Ge": 6.49, "Na": 5.41, "O": 63.96, "Si": 24.14}, "method": "One cell of this glass, which learned potentials quenched from the melt and DFT then relaxed. One cell's values scatter about the glass's. Springs kept the hot anions from pairing. So fast a quench leaves more disorder than a real glass has, and the composition may really crystallise or unmix. VASP then calculated the cells in r²SCAN+rVV10 at one k-point, without spin. A cell counts as relaxed if no force is over 0.15 eV/Å. A learned potential proposes how the ions follow a strain or a field, and directions in which it slides are pinned. That can leave one cell's modulus a fifth too high. The moduli are Voigt's averages, an upper bound. Neighbours are counted within 1.32 times the cation's usual distance to its three nearest anions, and their means are over the cations. The mean bond length averages each kind of bond's median. The formation energy is from the elements' crystals and molecules, whose runs had their own cutoff and k-meshes, with no correction. The electrons' responses are plain r²SCAN's. The spectrum is of independent electrons on a finer mesh, with the empty bands raised by HSE06's shift. Tauc's line is fitted where α is 30,000 to 200,000 per cm, and no gap is given where it ends well below the cells' lowest transitions. The index is at 633 nm, from ε∞ in a finite field, with that spectrum's dispersion.", "check_against_measurements": {"summary": "Against measurements on dense films and bulk glasses of oxides and oxynitrides, this method's mean error, and its root-mean-square error in a change, were: density 1% low and 5% (45 cases); Young's modulus 18% low and 21% (29 cases); index 1% high and 3% (34 cases); dielectric constant κ 3% low and 37% (76 cases); Tauc gap 13% low and 23% (31 cases, and 1 with no value). Over amorphous materials of all sorts, they were 1% high and 2% for 50 bond lengths, and 1% high and 13% for 53 coordination numbers. No formation energy or thermal conductivity was compared.", "properties": {"density": {"bar": "met", "least_change_taken_as_resolved": "12%"}, "Young's modulus": {"bar": "missed, with an error in a change of 21% (23% among films), against a bar of 11% and 64% for predicting no change", "least_change_taken_as_resolved": "26%"}, "refractive index": {"bar": "missed, with an error in a change of 4.1% among films, against a bar of 3.5% and 19% for predicting no change", "least_change_taken_as_resolved": "7%"}, "dielectric constant κ": {"bar": "missed, with an error in a change of 37% (45% among films), against a bar of 15% and 90% for predicting no change", "least_change_taken_as_resolved": "57%"}, "Tauc gap": {"bar": "missed, with an error in a change of 23%, against a bar of 9% and 39% for predicting no change", "least_change_taken_as_resolved": "26%"}, "mean bond length": {"bar": "missed, with an error in a change of 2.7% among films, against a bar of 2% and 22% for predicting no change", "least_change_taken_as_resolved": "4%"}, "mean coordination number": {"bar": "missed, with an error in a change of 13% (15% among films), against a bar of 10% and 69% for predicting no change", "least_change_taken_as_resolved": "17%"}}}, "atoms_in_the_cell": {"Ge": 7, "Na": 6, "O": 65, "Si": 24}, "density_g_per_cm3": 2.633, "youngs_modulus_gpa": 60.756, "mean_coordination": 4.162, "mean_bond_length_angstrom": 1.803, "formation_energy_ev_per_atom": -2.649, "static_dielectric_constant": 5.24, "refractive_index": 1.515, "tauc_gap_ev": 5.824, "bulk_modulus_gpa": 38.253, "shear_modulus_gpa": 24.592, "electronic_dielectric_constant": 2.264, "hse06_gap_between_levels_at_gamma_ev": 5.038, "failures": [], "structure_from_the_learned_potential": {"cubic_cell_side_angstrom": 11.442, "positions_angstrom": {"Ge": [[5.786, 2.52, 6.872], [10.36, 4.591, 8.678], [5.845, 1.293, 1.197], [2.029, 10.935, 6.965], [9.795, 8.203, 9.421], [3.012, 6.998, 6.078], [4.958, 0.092, 5.893]], "Na": [[7.252, 2.38, 3.992], [10.134, 5.79, 5.526], [3.417, 10.712, 2.593], [1.548, 3.597, 6.803], [9.169, 2.378, 6.587], [10.001, 9.868, 4.699]], "O": [[5.27, 2.373, 8.591], [5.419, 8.386, 3.654], [7.343, 3.477, 7.384], [1.464, 1.026, 6.27], [6.406, 1.957, 11.085], [1.327, 6.545, 2.438], [8.187, 10.774, 0.327], [10.221, 6.833, 2.073], [7.136, 8.097, 6.858], [4.267, 3.294, 10.829], [0.656, 9.831, 6.907], [9.984, 3.2, 9.684], [4.954, 5.868, 4.086], [7.204, 10.315, 9.243], [3.811, 7.111, 1.963], [8.774, 5.381, 8.627], [6.288, 5.847, 7.8], [0.744, 2.853, 4.708], [11.259, 2.266, 2.408], [9.789, 0.103, 2.308], [6.866, 10.028, 2.36], [6.32, 8.967, 11.336], [9.473, 2.853, 4.403], [5.575, 8.142, 8.994], [1.131, 10.354, 10.72], [9.85, 9.963, 9.391], [2.403, 1.309, 10.791], [8.574, 10.383, 7.074], [11.024, 4.771, 3.423], [7.53, 1.348, 1.892], [8.082, 7.876, 9.588], [8.446, 8.334, 1.212], [3.415, 3.798, 3.841], [9.649, 1.389, 0.037], [6.618, 4.254, 9.833], [3.021, 7.621, 4.439], [4.509, 7.521, 6.748], [10.848, 4.201, 7.1], [3.149, 5.23, 5.967], [5.831, 10.302, 6.831], [0.312, 0.3, 4.063], [7.485, 9.701, 4.82], [1.614, 7.363, 6.995], [3.372, 10.481, 5.995], [5.231, 10.992, 4.177], [5.12, 2.317, 2.539], [9.007, 0.907, 8.873], [2.001, 6.46, 11.377], [10.393, 7.532, 10.919], [1.789, 3.851, 10.666], [6.613, 1.228, 5.97], [4.803, 11.439, 1.055], [10.736, 7.719, 8.069], [0.083, 1.056, 9.596], [5.44, 3.833, 5.655], [10.868, 7.949, 5.463], [10.938, 9.266, 1.248], [4.199, 1.591, 6.397], [0.128, 5.494, 9.604], [0.974, 11.315, 1.64], [2.717, 1.334, 3.702], [2.313, 11.338, 8.625], [2.737, 2.791, 1.482], [0.042, 4.933, 0.798], [2.064, 8.854, 1.234]], "Si": [[0.903, 9.914, 0.8], [0.22, 8.242, 6.788], [9.982, 7.982, 0.978], [11.292, 0.654, 2.527], [3.538, 2.533, 2.861], [8.647, 10.785, 8.672], [2.314, 7.228, 1.345], [1.478, 0.305, 9.933], [4.311, 7.234, 3.512], [0.982, 5.216, 10.942], [7.241, 9.662, 6.44], [2.818, 2.783, 11.299], [7.289, 4.727, 8.423], [7.39, 9.518, 0.954], [8.755, 0.611, 1.132], [11.393, 5.732, 2.193], [6.776, 8.838, 9.789], [10.859, 3.171, 3.754], [6.217, 9.776, 3.786], [5.862, 7.371, 7.59], [1.401, 1.368, 4.704], [10.051, 1.635, 9.93], [5.657, 2.954, 10.047], [4.283, 4.631, 4.917]]}}, "structure_relaxed_by_dft": {"cubic_cell_side_angstrom": 11.418, "positions_angstrom": {"Ge": [[5.788, 2.518, 6.856], [10.342, 4.593, 8.647], [5.834, 1.273, 1.203], [2.02, 10.903, 6.954], [9.757, 8.179, 9.398], [2.999, 6.998, 6.053], [4.944, 0.096, 5.876]], "Na": [[7.23, 2.376, 3.972], [10.086, 5.79, 5.498], [3.389, 10.69, 2.625], [1.56, 3.61, 6.792], [9.154, 2.366, 6.582], [9.991, 9.9, 4.731]], "O": [[5.272, 2.356, 8.575], [5.416, 8.377, 3.623], [7.344, 3.474, 7.38], [1.46, 1.033, 6.284], [6.396, 1.924, 11.06], [1.326, 6.515, 2.426], [8.183, 10.752, 0.31], [10.187, 6.807, 2.071], [7.132, 8.083, 6.848], [4.264, 3.28, 10.817], [0.626, 9.824, 6.896], [9.983, 3.208, 9.671], [4.949, 5.863, 4.079], [7.177, 10.314, 9.214], [3.817, 7.073, 1.945], [8.758, 5.391, 8.626], [6.262, 5.836, 7.804], [0.746, 2.851, 4.709], [11.245, 2.254, 2.411], [9.774, 0.088, 2.31], [6.871, 10.036, 2.351], [6.28, 8.971, 11.311], [9.447, 2.821, 4.397], [5.537, 8.143, 8.962], [1.114, 10.326, 10.701], [9.829, 9.943, 9.377], [2.407, 1.29, 10.781], [8.565, 10.374, 7.054], [10.995, 4.753, 3.419], [7.526, 1.346, 1.89], [8.039, 7.873, 9.573], [8.408, 8.308, 1.195], [3.406, 3.792, 3.841], [9.658, 1.387, 0.045], [6.612, 4.238, 9.829], [3.009, 7.618, 4.409], [4.516, 7.508, 6.694], [10.815, 4.19, 7.064], [3.143, 5.226, 5.959], [5.811, 10.274, 6.815], [0.31, 0.293, 4.08], [7.475, 9.685, 4.806], [1.612, 7.371, 6.985], [3.356, 10.464, 5.96], [5.216, 10.98, 4.157], [5.113, 2.308, 2.538], [8.993, 0.92, 8.861], [2.001, 6.435, 11.342], [10.358, 7.496, 10.893], [1.783, 3.827, 10.634], [6.611, 1.219, 5.957], [4.78, 11.399, 1.068], [10.696, 7.694, 8.041], [0.1, 1.057, 9.559], [5.448, 3.834, 5.639], [10.84, 7.936, 5.432], [10.904, 9.237, 1.237], [4.191, 1.606, 6.374], [0.148, 5.49, 9.559], [0.983, 11.274, 1.658], [2.715, 1.325, 3.706], [2.33, 11.283, 8.615], [2.723, 2.791, 1.487], [0.033, 4.916, 0.784], [2.063, 8.824, 1.239]], "Si": [[0.9, 9.88, 0.804], [0.205, 8.229, 6.766], [9.944, 7.955, 0.976], [11.276, 0.641, 2.537], [3.531, 2.524, 2.862], [8.631, 10.772, 8.656], [2.318, 7.2, 1.335], [1.486, 0.291, 9.913], [4.309, 7.226, 3.492], [0.98, 5.197, 10.908], [7.229, 9.648, 6.425], [2.813, 2.768, 11.282], [7.278, 4.725, 8.419], [7.367, 9.507, 0.944], [8.75, 0.606, 1.129], [11.36, 5.71, 2.185], [6.734, 8.842, 9.765], [10.836, 3.157, 3.755], [6.21, 9.769, 3.767], [5.847, 7.361, 7.569], [1.403, 1.365, 4.714], [10.049, 1.641, 9.91], [5.652, 2.933, 10.034], [4.279, 4.627, 4.911]]}}, "run_times": ["melt and quench on the learned potential PET-MAD-S 1.6 (with VASP's single points, to correct its pressure), 6 runs (99 to 102 atoms): 3,555 to 7,208 s each on 4 vCPUs (AMD EPYC, Intel Xeon).", "r²SCAN+rVV10 relaxation in VASP, 6 runs (99 to 102 atoms): 641 to 2,134 s each on 16 vCPUs (AMD EPYC, Intel Xeon).", "r²SCAN response to a field in VASP, 4 runs (99 to 102 atoms): 1,425 to 2,596 s each on 16 vCPUs (AMD EPYC, Intel Xeon).", "r²SCAN response to a field in VASP (again, by damped steps, as the Born charges had missed their sum rule), 3 runs (99 to 102 atoms): 1,392 to 3,235 s each on 16 vCPUs (AMD EPYC, Intel Xeon).", "r²SCAN+rVV10 force constants in VASP, 4 runs (99 to 102 atoms): 775 to 1,438 s each on 16 vCPUs (AMD EPYC, Intel Xeon).", "r²SCAN+rVV10 elastic constants in VASP, 6 runs (99 to 102 atoms): 1,788 to 3,564 s each on 16 vCPUs (AMD EPYC, Intel Xeon).", "HSE06 levels in VASP, 4 runs (99 to 102 atoms): 203 to 271 s each on 16 vCPUs (AMD EPYC).", "r²SCAN optical spectrum in VASP, 4 runs (99 to 102 atoms): 557 to 1,268 s each on 16 vCPUs (AMD EPYC)."]}